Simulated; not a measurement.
{"formula": "BaAu5In2", "space_group": "Immm", "property": "plasma frequency and Fermi velocity", "method": {"name": "r²SCAN", "program": "The DFT code and BoltzTraP2 26.3.1", "known_error": "In our tests on 28 metals, its plasma frequencies missed the measured ones by 13% in the median and were mostly too high, most of all in the magnets Fe and FeSn, at 1.7 and 2.6 times the measured."}, "notes": ["BoltzTraP2 interpolated the bands from 1272 irreducible k-points. The sums over the Fermi surface are at 300 K, without spin–orbit coupling. The plasma frequency is Drude's, unscreened. All electrons are taken to have one mean free path λ, which isn't calculated. Correlations that make electrons heavier are left out."], "caution": "The crystal's structure or ground state is in some doubt; see the notes after the results.", "structure": {"cell": {"a": 4.478, "b": 7.189, "c": 11.696}, "sites": [["Ba", "2a", 0, 0, 0], ["Au", "2d", 0.5, 0, 0.5], ["Au", "8l", 0, 0.1944, 0.3754], ["In", "4j", 0.5, 0, 0.2609]], "relaxed_in": "r²SCAN", "starting_structure": "a calculated one from the Alexandria database"}, "values": {"plasma_frequency_eV": 4.89, "rms_fermi_velocity_1e5_m_per_s": 7.86, "resistivity_times_mean_free_path_1e-16_ohm_m2": 17.0, "lowest_plasma_frequency_eV": 4.54, "highest_plasma_frequency_eV": 5.31, "resistivity_times_mean_free_path_along_best_axis_1e-16_ohm_m2": 15.0, "resistivity_times_mean_free_path_along_worst_axis_1e-16_ohm_m2": 20.2}, "ground_state": {"method": "r²SCAN", "program": "dft", "energy_above_hull_meV_per_atom": 52, "magnetic_order": "none"}, "notes_on_the_results": {"notes": ["The plasma frequency is 5.31 eV along b, 4.79 along a and 4.54 along c, with a root mean square of 4.89. On their own k-mesh, these sums have 0.35 states per eV and atom at the Fermi level.", "The resistivity times λ is 15.0 × 10⁻¹⁶ Ω m² along b, 16.7 along a and 20.2 along c, with a harmonic mean of 17.0.", "The remaining notes are on the crystal's structure and ground state.", "The crystal lies 52 meV per atom above another structure of this formula, one built by analogy with a form of BaAu₅Ge₂, in space group Pnma."]}, "run_times": {"this_property": ["r²SCAN single point with band energies (8 atoms, 240 k-points, bands at 77 k-points): 42 s on 4 vCPUs (Intel Xeon).", "r²SCAN single point with band energies, 7 runs (8 atoms, 240 k-points): from 9 s (bands at 188 k-points) to 35 s (bands at 320 k-points) on 16 vCPUs, summing to 2.3 min.", "BoltzTraP2, band interpolation and Boltzmann transport, 4 runs (8 atoms): from 7 s (5 bands, 77 irreducible k-points) to 13 s (6 bands, 1,272 irreducible k-points) on 4 vCPUs (AMD EPYC), summing to 39 s.", "Together these used 42 vCPU-minutes."]}}